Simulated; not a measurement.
{"title": "The residual resistivity of W (bcc) with Zr on sites of W, 6.0 for each 100 of all its sites", "composition, at.%": {"W": 94.0, "Zr": 6.0}, "the perfect crystal": "W (bcc), Im-3m (229)", "series": ["The residual resistivity of W (bcc) with Zr on sites of W", "The residual resistivity of W (bcc) with defects, about 6 for each 100 of all the crystal's sites", "The residual resistivity of metals with Zr on sites of the host, about 6 for each 100 of all the crystal's sites"], "method": "The Kubo–Greenwood formula, summed by our own script on the levels and velocities of plane-wave PAW DFT in VASP 6.6.1, in r²SCAN, PBEsol and LDA, all on structures that PBEsol relaxed at 400 eV on 2×2×2 k-points. Each method has one self-consistent run on each cell, on 8 other inequivalent k-points, at 400 eV, with a Gaussian smearing of 0.1 eV and the PBE PAW datasets Zr_sv and W. The runs have no spin, and no moments were tried. A periodic cell conducts perfectly by itself, so each one's conductivity, as a mean over directions, was summed with an added scattering rate η of 0.1 to 0.5 eV (a Lorentzian's half width), and fitted to 1/(ρ + aη) + cη. The result is the cells' mean ρ, and the extrapolation is our own. The atoms are at rest, so it leaves out phonons, as well as grain boundaries, surfaces, spin–orbit coupling and localisation beyond the cell.", "structures found by": "Three supercells of different shapes each had 200 W sites. In each, 12 random W atoms were replaced by Zr. Each cell was shaken and relaxed on the learned potential PET-MAD, and PBEsol then relaxed its atoms and its cell. The disorder is frozen in, and wasn't annealed. We didn't calculate whether the crystal would hold so much, or would hold it in this form, so a real film may instead have other defects, clusters or a second phase.", "our tests": "We compared about 680 of our results with about 3 defects for each 100 sites, in PBEsol, with the dilute limit by another method and program, which they needn't match exactly. In hosts with ample carriers, about 530 defects with no spin gave a median of 0.99 times that limit, with four fifths between 0.78 and 1.22 times, and all between 0.3 and 2.5. Another 70 weak scatterers, whose limit is under 5 µΩ·cm, gave 0.8 to 2.3 times, and 34 that were run with spin 0.2 to 1.9. In semimetals and other hosts with few carriers, 46 gave 0.1 to 3.3 times. That leaves out the cases that we call unresolved and ten whose guests lay in another place, and no larger amount was compared. The functionals share these errors, so their spread is no bound on them.", "lab check": "This method narrowly passed its lab check on crystals. r²SCAN (or PBEsol, for three with moments) was off by a factor of 1.32 on average, where our limit for passing is 1.35, against the measured residual resistivities of 21 crystals with 2 to 26% of vacancies or solutes. It gave 0.6 to 1.3 times the measured value, but 3.5 times for one nitride whose perfect crystal is unstable. It put in the right order all ten pairs that differ only in amount, and whose measured values differ by over 20%. None had interstitials or exchanged atoms, and none was of NiAl, TiN, Ru, Mo, Rh or Ir.", "doubts": ["Spin–orbit coupling, which these values lack, raised the resistivity of a lone defect of their sort by 40% in our other runs.", "Some of these results are doubtful; see the notes after them."], "results": {"r²SCAN": {"the residual resistivity, in µΩ·cm": 9.9, "the same from each cell alone, µΩ·cm": [9.1, 11.1, 9.5], "the same from η of 0.2 to 0.6 eV, µΩ·cm": 11.8, "the same for the perfect crystal, which should give zero, µΩ·cm": 0.1, "states at the Fermi level, per eV and atom": 0.36, "the perfect crystal's states there": 0.4}, "PBEsol": {"the residual resistivity, in µΩ·cm": 8.5, "the same from each cell alone, µΩ·cm": [7.6, 9.4, 8.4], "the same from η of 0.2 to 0.6 eV, µΩ·cm": 10.2, "the same for the perfect crystal, which should give zero, µΩ·cm": 0.1, "states at the Fermi level, per eV and atom": 0.39, "the perfect crystal's states there": 0.44}, "LDA": {"the residual resistivity, in µΩ·cm": 8.0, "the same from each cell alone, µΩ·cm": [7.0, 9.6, 7.4], "the same from η of 0.2 to 0.6 eV, µΩ·cm": 9.7, "the same for the perfect crystal, which should give zero, µΩ·cm": 0.1, "states at the Fermi level, per eV and atom": 0.4, "the perfect crystal's states there": 0.45}}, "the methods' range, as % of their mean": 22, "the resistivity over the number of defects for each 100 of all the sites, µΩ·cm": {"r²SCAN": 1.7, "PBEsol": 1.4, "LDA": 1.3}, "each element's rough share of the states at the Fermi level within the atoms' spheres, in r²SCAN, %": {"W": 96, "Zr": 4}, "the relaxed cells, in PBEsol": {"density, g/cm³": 18.8, "the perfect crystal's density, g/cm³": 19.7, "swelling over the perfect crystal with as many sites, % by volume (unsure by 0.5 points or more)": 1.6, "the largest principal strain of any cell against the perfect crystal, at equal volumes, % (unsure by up to 2 points)": 0.1, "rms move of the atoms from their sites, Å": 0.03, "shortest and typical distance from an atom of the first element to the nearest of the second, Å": {"Zr–Zr": [2.77, 3.26], "Zr–W": [2.71, 2.75], "W–W": [2.64, 2.69]}}, "the first cell": {"vectors, Å": [[-3.157, -6.319, -12.642], [3.159, -12.635, 6.32], [-14.223, -1.579, 4.744]], "atoms, Å": [["Zr", -4.74, -17.37, -4.73], ["Zr", -7.9, -17.38, 1.57], ["Zr", -1.6, -14.23, -1.59], ["Zr", 0.0, -12.63, 0.01], ["Zr", -9.48, -9.48, 0.0], ["Zr", -9.48, -6.31, 0.0], ["Zr", -9.46, -12.63, 6.33], ["Zr", -1.59, -4.74, -1.59], ["Zr", 0.0, -9.48, 3.16], ["Zr", -4.75, -7.89, 4.74], ["Zr", -1.58, -4.73, 1.59], ["Zr", -11.05, -4.73, 4.75], ["W", -9.48, -18.94, -3.16], ["W", -7.9, -17.38, -4.74], ["W", -6.32, -15.79, -6.31], ["W", -6.34, -18.97, -3.14], ["W", -3.13, -15.77, -6.33], ["W", -1.55, -14.19, -7.89], ["W", -1.57, -17.37, -4.73], ["W", -14.21, -14.21, -4.73], ["W", -12.62, -12.66, -6.28], ["W", -14.21, -17.37, -1.57], ["W", -12.63, -15.78, -3.15], ["W", -11.06, -14.2, -4.73], ["W", -9.49, -12.61, -6.29], ["W", -7.9, -11.04, -7.89], ["W", -6.34, -9.45, -9.45], ["W", -4.74, -7.88, -11.05], ["W", -12.65, -18.94, 0.01], ["W", -11.06, -17.37, -1.58], ["W", -9.49, -15.79, -3.16], ["W", -7.91, -14.21, -4.73], ["W", -6.29, -12.6, -6.29], ["W", -4.73, -11.04, -7.88], ["W", -3.14, -9.45, -9.44], ["W", -7.91, -17.37, -1.59], ["W", -6.35, -15.77, -3.14], ["W", -4.74, -14.2, -4.73], ["W", -3.15, -12.62, -6.31], ["W", -1.57, -11.05, -7.89], ["W", -4.74, -17.38, -1.57], ["W", -3.16, -15.79, -3.15], ["W", -1.57, -14.21, -4.76], ["W", 0.03, -15.82, -3.19], ["W", -15.81, -9.44, -6.29], ["W", -14.21, -7.88, -7.89], ["W", -14.21, -11.05, -4.72], ["W", -12.61, -9.46, -6.29], ["W", -11.05, -7.89, -7.91], ["W", -14.22, -14.21, -1.59], ["W", -12.64, -12.63, -3.15], ["W", -11.05, -11.06, -4.74], ["W", -9.47, -9.48, -6.33], ["W", -7.9, -7.9, -7.9], ["W", -6.29, -6.34, -9.45], ["W", -12.64, -15.79, -0.01], ["W", -11.06, -14.23, -1.58], ["W", -9.48, -12.64, -3.16], ["W", -7.9, -11.05, -4.74], ["W", -6.32, -9.47, -6.31], ["W", -4.74, -7.89, -7.89], ["W", -3.15, -6.32, -9.48], ["W", -11.07, -17.37, 1.58], ["W", -9.5, -15.78, -0.02], ["W", -7.91, -14.22, -1.58], ["W", -6.33, -12.63, -3.15], ["W", -4.74, -11.05, -4.74], ["W", -3.16, -9.48, -6.31], ["W", -1.58, -7.9, -7.9], ["W", -6.31, -15.77, -0.02], ["W", -4.76, -14.21, -1.57], ["W", -3.19, -12.61, -3.19], ["W", -1.58, -11.05, -4.75], ["W", -3.18, -15.82, 0.03], ["W", 0.02, -12.61, -3.21], ["W", 0.02, -15.84, 0.01], ["W", -14.22, -7.9, -4.73], ["W", -12.66, -6.33, -6.34], ["W", -14.23, -11.06, -1.58], ["W", -12.65, -9.48, -3.15], ["W", -11.06, -7.92, -4.76], ["W", -9.46, -6.34, -6.34], ["W", -12.65, -12.64, -0.01], ["W", -11.08, -11.09, -1.61], ["W", -9.48, -9.49, -3.18], ["W", -7.9, -7.9, -4.76], ["W", -6.31, -6.33, -6.31], ["W", -4.74, -4.76, -7.9], ["W", -12.61, -15.82, 3.13], ["W", -11.05, -14.22, 1.56], ["W", -9.49, -12.64, -0.01], ["W", -7.88, -11.08, -1.6], ["W", -6.32, -9.48, -3.17], ["W", -4.74, -7.9, -4.74], ["W", -3.16, -6.33, -6.33], ["W", -9.49, -15.78, 3.18], ["W", -7.9, -14.21, 1.57], ["W", -6.33, -12.64, 0.0], ["W", -4.75, -11.05, -1.59], ["W", -3.16, -9.48, -3.16], ["W", -1.59, -7.9, -4.75], ["W", -6.3, -15.76, 3.18], ["W", -4.75, -14.21, 1.59], ["W", -3.21, -12.61, 0.02], ["W", -1.61, -11.02, -1.62], ["W", -0.01, -9.47, -3.18], ["W", -1.61, -14.25, 1.62], ["W", 1.6, -14.25, 1.6], ["W", -15.8, -6.33, -3.16], ["W", -14.24, -7.9, -1.59], ["W", -12.67, -6.35, -3.15], ["W", -12.66, -9.48, 0.0], ["W", -11.11, -7.91, -1.63], ["W", -9.46, -6.34, -3.15], ["W", -7.89, -4.74, -4.75], ["W", -12.62, -12.61, 3.12], ["W", -11.08, -11.09, 1.59], ["W", -7.85, -7.9, -1.64], ["W", -6.32, -6.32, -3.17], ["W", -4.74, -4.76, -4.74], ["W", -11.06, -14.24, 4.72], ["W", -9.47, -12.64, 3.15], ["W", -7.88, -11.08, 1.6], ["W", -6.31, -9.48, -0.01], ["W", -4.73, -7.9, -1.59], ["W", -3.19, -6.35, -3.2], ["W", -1.59, -4.75, -4.76], ["W", -9.48, -15.8, 6.32], ["W", -7.87, -14.22, 4.72], ["W", -6.32, -12.63, 3.15], ["W", -4.75, -11.06, 1.57], ["W", -3.17, -9.48, -0.02], ["W", -1.58, -7.91, -1.6], ["W", -4.73, -14.21, 4.75], ["W", -3.18, -12.65, 3.16], ["W", -1.64, -11.06, 1.58], ["W", -0.01, -9.48, -0.02], ["W", -1.59, -14.22, 4.75], ["W", -0.01, -12.65, 3.17], ["W", -12.6, -12.63, 6.32], ["W", -14.22, -4.75, -1.59], ["W", -14.22, -7.92, 1.55], ["W", -12.66, -6.32, -0.01], ["W", -11.08, -4.72, -1.6], ["W", -12.64, -9.48, 3.16], ["W", -11.11, -7.91, 1.63], ["W", -7.88, -4.71, -1.6], ["W", -6.32, -3.17, -3.15], ["W", -11.07, -11.03, 4.72], ["W", -9.49, -9.48, 3.17], ["W", -7.86, -7.9, 1.63], ["W", -6.32, -6.31, -0.01], ["W", -4.75, -4.74, -1.59], ["W", -3.19, -3.15, -3.18], ["W", -11.07, -14.24, 7.93], ["W", -7.88, -11.03, 4.73], ["W", -6.35, -9.5, 3.14], ["W", -4.74, -7.9, 1.57], ["W", -3.21, -6.37, -0.01], ["W", -7.87, -14.22, 7.93], ["W", -6.31, -12.64, 6.32], ["W", -4.75, -11.07, 4.74], ["W", -3.16, -9.51, 3.13], ["W", -1.6, -7.88, 1.55], ["W", 0.05, -6.36, -0.01], ["W", -3.18, -12.66, 6.3], ["W", -1.6, -11.08, 4.76], ["W", 0.02, -12.64, 6.31], ["W", 1.61, -11.07, 4.77], ["W", -14.21, -4.72, 1.55], ["W", -12.65, -6.34, 3.14], ["W", -11.08, -4.72, 1.6], ["W", -9.48, -3.15, 0.0], ["W", -12.62, -9.45, 6.3], ["W", -11.05, -7.9, 4.76], ["W", -9.46, -6.33, 3.16], ["W", -7.88, -4.71, 1.6], ["W", -6.33, -3.16, 0.0], ["W", -11.07, -11.04, 7.93], ["W", -9.48, -9.47, 6.33], ["W", -7.91, -7.89, 4.76], ["W", -6.34, -6.3, 3.14], ["W", -4.75, -4.74, 1.59], ["W", -3.22, -3.12, 0.0], ["W", -1.59, -1.56, -1.57], ["W", -9.47, -12.63, 9.5], ["W", -7.88, -11.02, 7.93], ["W", -6.35, -9.49, 6.35], ["W", -3.16, -6.31, 3.17], ["W", 0.04, -3.1, 0.0], ["W", -1.59, -7.87, 4.77], ["W", 0.03, -6.32, 3.19], ["W", -12.66, -3.14, 3.15], ["W", -12.65, -6.33, 6.36], ["W", -9.46, -3.12, 3.15], ["W", -7.9, -1.58, 1.58], ["W", -7.89, -4.73, 4.75], ["W", -6.33, -3.16, 3.16], ["W", -4.75, -1.59, 1.59], ["W", -14.22, -20.5, -1.57]]}, "notes_on_the_results": {"doubts": ["In PBEsol and LDA a higher range of η moves the value by over 20%."]}, "run_times": ["relaxations with the learned potential PET-MAD, and not DFT, 4 runs (200 atoms): 19 to 24 s each on 4 vCPUs (AMD EPYC).", "PBEsol relaxation, in VASP, 4 runs (200 atoms): 775 to 1,725 s each on 32 vCPUs (AMD EPYC, Intel Xeon).", "r²SCAN single point with optical matrix elements, in VASP, 6 runs (200 atoms): 2,029 to 7,982 s each on 32 vCPUs (AMD EPYC, Intel Xeon).", "PBEsol single point with optical matrix elements, in VASP, 6 runs (200 atoms): 1,462 to 3,593 s each on 32 vCPUs (AMD EPYC, Intel Xeon).", "LDA single point with optical matrix elements, in VASP, 6 runs (200 atoms): 1,051 to 3,164 s each on 32 vCPUs (AMD EPYC, Intel Xeon)."]}